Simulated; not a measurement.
{"formula": "RbAcSnS4", "space_group": "P2_1/m", "property": "effective masses", "method": {"name": "r²SCAN+rVV10 without spin–orbit coupling or phonons, as the bare bands' conductivity masses, averaged over each edge's carriers at 300 K", "program": "The DFT code and BoltzTraP2 26.3.1", "known_error": "In our tests against HSE06 with spin–orbit coupling, r²SCAN's mean masses were 8% off for the electrons of 12 semiconductors and 13% off for the holes of nine, which were mostly too light."}, "notes": ["A carrier's mass is the harmonic mean over directions.", "The distance to the next band is the least at one k-point, among the states within 0.1 eV of the edge.", "Coordinates of k are in the reciprocal axes of the conventional cell.", "The remaining notes are on the crystal's structure and ground state.", "The gap in r²SCAN+rVV10 is typically 20 to 30% too narrow, by our tests."], "structure": {"cell": {"a": 7.062, "b": 6.893, "c": 9.044, "beta": 107.61}, "sites": [["Rb", "2e", 0.2344, 0.25, 0.4367], ["Ac", "2e", 0.2656, 0.25, 0.9427], ["Sn", "2e", 0.719, 0.25, 0.8118], ["S", "2e", 0.9208, 0.25, 0.0787], ["S", "2e", 0.9213, 0.25, 0.6471], ["S", "4f", 0.4904, 0.5135, 0.7781]], "relaxed_in": "r²SCAN+rVV10", "starting_structure": "a calculated one from the Alexandria database"}, "values": {"electron_mass_mₑ": 0.78, "electron_masses_by_direction_mₑ": {"along b": 0.46, "at 9° from a": 0.82, "at 9° from the normal to the ab plane": 2.2}, "electron_density_of_states_mass_mₑ": 0.99, "effective_density_of_conduction_states_at_300_K_per_cm3": 2.5e+19, "conduction_bottom_at": "zone-boundary point k = (0.5, 0, 0)", "distance_to_the_next_conduction_band_eV": 0.1, "hole_mass_mₑ": 0.75, "hole_masses_by_direction_mₑ": {"along b": 0.27, "along a": 3.9, "normal to the ab plane": 19}, "hole_density_of_states_mass_mₑ": 2.0, "effective_density_of_valence_states_at_300_K_per_cm3": 6.9e+19, "valence_top_at": "Γ", "distance_to_the_next_valence_band_eV": 0.22}, "ground_state": {"method": "r²SCAN+rVV10", "program": "dft", "energy_above_hull_meV_per_atom": 14, "magnetic_order": "none"}, "run_times": {"this_property": ["r²SCAN+rVV10 single point with band energies, 6 runs (14 atoms, 24 k-points): from 12 s (bands at 42 k-points) to 80 s (bands at 320 k-points) on 16 vCPUs, summing to 4.7 min.", "BoltzTraP2, band interpolation and Boltzmann transport (14 atoms, 5 bands, 698 irreducible k-points): 20 s on 4 vCPUs (AMD EPYC).", "Together these used 76 vCPU-minutes."]}}